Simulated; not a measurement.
{"formula": "NiCoSe4", "space_group": "C2/m", "property": "Bader charges", "method": {"name": "r²SCAN+rVV10, with Bader's analysis of the density", "program": "our DFT code", "known_error": "In our tests on over 100 crystals, our DFT code's and VASP's mean charges of an element differed by 0.01 e in the median, and by about 0.3 e at most, in perchlorates, where our DFT code's match a calculation with all the electrons."}, "notes": ["A Bader charge is not an oxidation state: in a salt it's usually smaller, and in an alloy it also counts how the atoms share the space.", "Our own script averages the atoms' charges, and gives any maximum of the density on a bond between two like atoms of a non-metal or metalloid to those atoms.", "Electrons between the atoms, as in an electride, count as an atom's unless the density has a maximum there."], "structure": {"cell": {"a": 11.712, "b": 3.52, "c": 6.1, "beta": 121.41}, "sites": [["Ni", "2a", 0, 0, 0], ["Co", "2d", 0, 0.5, 0.5], ["Se", "4i", 0.1214, 0, 0.4581], ["Se", "4i", 0.3791, 0, 0.0492]], "relaxed_in": "r²SCAN+rVV10", "starting_structure": "a calculated one from the Alexandria database"}, "values": {"mean_charges_e": {"Ni": 0.47, "Co": 0.53, "Se": -0.25}, "mean_basin_volumes_Å3": {"Ni": 10.4, "Co": 10.2, "Se": 21.7}}, "ground_state": {"method": "r²SCAN+rVV10", "program": "our DFT code", "energy_above_hull_meV_per_atom": 14, "magnetic_order": "none"}, "run_times": {"this_property": ["Our DFT code, r²SCAN+rVV10 single point with Bader charges (6 atoms, 960 k-points): 12 s on 16 vCPUs (AMD EPYC)."]}}